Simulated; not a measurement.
{"formula": "Rb3BaMn2F9", "space_group": "P-3m1", "property": "magnetic ground state among collinear orders", "method": {"name": "r²SCAN+U (U = 1.7 eV on Mn)", "program": "dft", "known_error": "On oxides and halides with a U in our tests, it told rightly whether a magnet has a net moment or is an antiferromagnet in 158 of 184, missed measured ordered moments by 0.3 μB on average, and gave an order to 10 of 11 that really have none. Its competing phases and elements may have used any of our builds. Put on one zero, their energies agreed within 0.13 meV per atom in nine of ten, but about one magnetic run in fifty ended in another state."}, "notes": ["The moments are spins alone, and a site's is that within a sphere whose radius is about 0.4 of its atom's shortest bond.", "A label such as F2 counts that element's sites, in the structure's order.", "In our tests on five chlorides and bromides, the gap in r²SCAN with a U was up to 1.5 eV too narrow. We have tested no fluoride, whose gap may be several eV too narrow."], "caution": "Some of these results are doubtful; see the notes after them.", "values": {"magnetic_order": "antiferromagnetic", "kind_of_order_is_decided_in_this_method": true, "net_moment_μB_per_formula_unit": 0.0, "site_moments_μB": {"Mn": [4.22, -4.22], "F2": [0.03, -0.03]}, "list_of_orders": [{"order": "the ground state's order (spins opposed in all of the Mn–Mn pairs at 4.35 Å and all at 6.83 Å)", "energy_meV_per_magnetic_atom": -10.2}, {"order": "spins opposed in all of the Mn–Mn pairs at 4.35 Å and none at 6.83 Å", "energy_meV_per_magnetic_atom": -10.1}, {"order": "spins opposed in 2/3 of the Mn–Mn pairs at 4.35 Å and 1/3 at 6.83 Å", "energy_meV_per_magnetic_atom": -6.9}, {"order": "spins opposed in 2/3 of the Mn–Mn pairs at 4.35 Å and 2/3 at 6.83 Å", "energy_meV_per_magnetic_atom": -6.8}, {"order": "parallel spins", "energy_meV_per_magnetic_atom": 0}]}, "structure": {"cell": {"a": 6.164, "c": 8.326}, "sites": [["Rb", "1a", 0, 0, 0], ["Rb", "2d", "1/3", "2/3", 0.2704], ["Ba", "1b", 0, 0, 0.5], ["Mn", "2d", "1/3", "2/3", 0.85], ["F", "3e", 0.5, 0, 0], ["F", "6i", 0.1734, 0.8266, 0.7076]], "relaxed_in": "r²SCAN+U (U = 1.7 eV on Mn)", "starting_structure": "a calculated one from the Alexandria database"}, "ground_state": {"method": "r²SCAN+U", "program": "dft", "energy_above_hull_meV_per_atom": 61}, "notes_on_the_results": {"notes": ["By their coarse meshes of k-points, the list's energies can be several meV off.", "Spins are opposed in all of the Mn–Mn pairs at 4.35 Å and in none at 6.16 Å. The spins form alternating (001) layers, 2.5 to 5.8 Å apart. The pairs that F bridges at over 140° are Mn–F–Mn at 4.35 Å (180°), all opposed.", "This is the lowest state found from eight collinear starts. The list's distances and energies, per Mn, are from rougher runs with fewer k-points, on the structure relaxed from parallel spins. With the full k-points, and relaxed only where that promised a gain, this state lies 10.2 meV per Mn below parallel spins. Relaxing this order promised next to no gain, so its structure is the one to which the parallel start relaxed. The list leaves out further states, from −3.5 up."]}}